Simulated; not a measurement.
{"formula": "C10H18CaO5", "space_group": "P-1", "property": "effective masses", "method": {"name": "r²SCAN+rVV10 without spin–orbit coupling or phonons, as the bare bands' conductivity masses, averaged over each edge's carriers at 300 K", "program": "The DFT code and BoltzTraP2 26.3.1"}, "notes": ["A carrier's mass is the harmonic mean over directions.", "The distance to the next band is the least at one k-point, among the states within 0.1 eV of the edge.", "A density-of-states mass gives the effective density of states at 300 K, and can lie under the conductivity mass where a band isn't parabolic.", "Values are capped at 50 mₑ. A heavier mass is only rough, and the interpolation's noise can make it far too light.", "Coordinates of k are in the reciprocal axes of the conventional cell.", "The remaining notes are on the crystal's structure and ground state.", "The gap in r²SCAN+rVV10 is typically 20 to 30% too narrow, by our tests."], "caution": "Some of these results are doubtful; see the notes after them.", "structure": {"cell": {"a": 5.872, "b": 6.712, "c": 15.573, "alpha": 71.84, "beta": 85.34, "gamma": 81.05}, "sites": [["Ca", "2i", 0.0998, 0.2734, 0.4488], ["H", "2i", -0.0437, 0.858, 0.2069], ["H", "2i", 0.0324, 0.759, 0.8929], ["H", "2i", -0.0077, 0.8116, 0.049], ["H", "2i", 0.0743, 0.7113, 0.7356], ["H", "2i", 0.2036, 0.5154, 0.9378], ["H", "2i", 0.1394, 0.618, 0.2493], ["H", "2i", 0.166, 0.569, 0.0937], ["H", "2i", 0.2379, 0.4653, 0.7813], ["H", "2i", 0.2368, 1.0496, 0.2554], ["H", "2i", 0.3165, 0.9425, 0.9411], ["H", "2i", 0.3617, 0.8879, 0.7862], ["H", "2i", 0.2743, 0.9981, 0.0963], ["H", "2i", 0.4206, 0.8096, 0.2929], ["H", "2i", 0.3688, 0.374, 0.5691], ["H", "2i", 0.5297, 0.643, 0.8305], ["H", "2i", 0.4885, 0.699, 0.9856], ["H", "2i", 0.4511, 0.7565, 0.1393], ["H", "2i", 0.4681, 0.7042, 0.5014], ["C", "2i", 0.1226, 0.8265, 0.3753], ["C", "2i", 0.2116, 0.6851, 0.9064], ["C", "2i", 0.1375, 0.7883, 0.218], ["C", "2i", 0.172, 0.7388, 0.062], ["C", "2i", 0.2511, 0.6345, 0.7513], ["C", "2i", 0.2391, 0.8785, 0.2827], ["C", "2i", 0.309, 0.7728, 0.9726], ["C", "2i", 0.3515, 0.7189, 0.8176], ["C", "2i", 0.2704, 0.8278, 0.1275], ["C", "2i", 0.3881, 0.6575, 0.6628], ["O", "2i", 0.0906, 0.6378, 0.4158], ["O", "2i", 0.0587, 0.9705, 0.4121], ["O", "2i", 0.2865, 0.6279, 0.5988], ["O", "2i", 0.4053, 0.2572, 0.5434], ["O", "2i", 0.4103, 0.3017, 0.3436]], "relaxed_in": "r²SCAN+rVV10", "starting_structure": "a measured one from the Crystallography Open Database"}, "values": {"electron_mass_mₑ": 13, "electron_masses_by_direction_mₑ": {"at 3° from b": 5.7, "at 8° from the normal to the bc plane": 28, "at 10° from the normal to the ab plane": "over 50"}, "electron_density_of_states_mass_mₑ": 7.5, "effective_density_of_conduction_states_at_300_K_per_cm3": 5.2e+20, "conduction_bottom_at": "zone-boundary point k = (0.5, 0.5, 0.5)", "distance_to_the_next_conduction_band_eV": 0.02, "hole_mass_mₑ": 46, "hole_masses_by_direction_mₑ": {"at 33° from the normal to the bc plane": 27, "at 14° from [101]": 43, "at 7° from the normal to the ac plane": "over 50"}, "hole_density_of_states_mass_mₑ": 20, "effective_density_of_valence_states_at_300_K_per_cm3": 2.3e+21, "valence_top_at": "zone-boundary point k = (0.5, 0.5, 0)", "distance_to_the_next_valence_band_eV": 0.01}, "ground_state": {"method": "r²SCAN+rVV10", "program": "dft", "energy_above_hull_meV_per_atom": 56, "magnetic_order": "none"}, "notes_on_the_results": {"notes": ["Electrons, whose edge lies at the zone-boundary point k = (0.5, 0.5, 0.5): 5.67 mₑ at 3° from b, 28.2 at 8° from the normal to the bc plane and 65 at 10° from the normal to the ab plane, with a harmonic mean of 13.2. Their density-of-states mass, with all bands and valleys, is 7.53 mₑ. At the edge's own wavevector, the next band lies 0.17 eV higher. Among the states within 0.1 eV of the edge, that vertical distance falls to about 0.02 eV.", "Holes, whose edge lies at the zone-boundary point k = (0.5, 0.5, 0): 26.6 mₑ at 33° from the normal to the bc plane, 42.6 at 14° from [101] and 210 at 7° from the normal to the ac plane, with a harmonic mean of 45.6. Their density-of-states mass, with all bands and valleys, is 20.3 mₑ. At the edge's own wavevector, the next band lies 0.02 eV lower. Among the states within 0.1 eV of the edge, that vertical distance falls to about 0.01 eV.", "HSE06 puts the valence top at zone-boundary point k = (0, 0.5, 0.5), so the holes' masses may differ from these.", "The remaining notes are on the crystal's structure and ground state.", "The crystal's relaxation moved far from the starting structure.", "Its volume ends 7% smaller than in the measured structure from which it began."], "on_the_method": {"known_error": "We have no test on bands as narrow as its electrons' and holes', whose masses depend strongly on the functional, and whose real carriers often hop as small polarons."}}, "run_times": {"this_property": ["r²SCAN+rVV10 single point with band energies, 5 runs (68 atoms, 18 k-points): from 14 s (bands at 33 k-points) to 3.1 min (bands at 286 k-points) on 16 vCPUs, summing to 6.7 min.", "BoltzTraP2, band interpolation and Boltzmann transport (68 atoms, 12 bands, 338 irreducible k-points): 7 s on 4 vCPUs (AMD EPYC).", "Together these used 1.8 vCPU-hours."]}}